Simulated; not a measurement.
{"material": "amorphous SiO₂/largely crystalline HfO₂ with an oxide layer of 75% Ta and 25% Li", "family": "dipole layers between amorphous silica and largely crystalline hafnia", "design": {"dopant": "Li", "codopant": "Ta", "share": 75}, "added_cations_1e14_per_cm2": {"Li": 1.81, "Ta": 5.44}, "method": "Learned potentials made this structure. NEP89 quenched the two films, and PET-MAD relaxed them, and then, with every mass set to 25 u, melted the middle of the stack at 5000 K, held it at 3200 K for 4.5 ps, cooled it to 1400 K in 9 ps and then to 100 K, and relaxed it. r²SCAN at 500 eV (PAW, Γ point, dipole correction) then relaxed it for up to 12 steps, towards 0.12 eV/Å. Atoms tagged 0 stayed where the potentials put them, and those tagged 2 moved as one body. The undoped stacks' and crystalline oxides' values were calculated beforehand in the DFT code, with the same PAW files. A threshold shift is the vacuum step of a blank, which is the same stack with a layer of HfO₂, less this stack's.", "check_against_measurements": "This method missed its check: for six elements, differences between mean shifts were 0.32 V off, where 0.25 was allowed and predicting no change gives 0.44. That supports a large change's direction, and not its size. The other quantities are unchecked. No measured shift was compared for Li.", "limits": "There is no silicon channel, gate metal or fixed charge, and the layer was put at the interface by hand. The potentials have no explicit long-range electrostatics. PET-MAD's energies favour large dipoles more than r²SCAN's do, so it probably exaggerates differences between layers. The slab's free faces can set its gap. The melt's height is fixed by an assumed volume for each oxide, which the added thickness mostly repeats.", "note": "This is one small glass. Its step scatters from glass to glass by 0.6 to 1.2 V, depending on the layer, so only the mean of many is a prediction. A state's shares are as the DFT code divides it among the atoms, and another division would give other shares.", "zero_of_the_shifts": "The blank only adds HfO₂ to HfO₂, which should shift nothing, yet its vacuum step lies 0.26 ± 0.05 V from that of the stack with no layer, for an unknown cause. So the zero of these shifts is unsure by about that much, and those from the blank were mostly more negative than the measured ones.", "threshold_shift_of_all_cells_V": {"mean": -0.517, "standard_error": 0.08, "cells": 126, "mean_from_the_stack_with_no_layer": -0.257}, "r2SCAN": {"vacuum_step_hafnia_less_silica_eV": -2.619, "slab_gap_eV": 1.681, "highest_filled_state_shares": {"O": 0.93, "Si": 0.04, "Hf": 0.0, "Li": 0.02, "Ta": 0.0}, "lowest_empty_state_shares": {"O": 0.34, "Si": 0.01, "Hf": 0.07, "Li": 0.0, "Ta": 0.58}, "threshold_shift_V": 1.703, "largest_force_left_eV_per_angstrom": 0.062, "dopants": {"Li": {"effective_coordination_number": 2.46, "oxygen_bond_angstrom": 1.88, "share_of_its_oxygens_on_Si": 0.33, "share_of_its_oxygens_on_Hf": 0.5}, "Ta": {"effective_coordination_number": 4.94, "oxygen_bond_angstrom": 1.941, "share_of_its_oxygens_on_Si": 0.36, "share_of_its_oxygens_on_Hf": 0.57}}, "Si_O_Si_bridges": 40, "oxygens_on_one_Si": 16, "O_O_bonds": 0}, "structure_from_the_learned_potentials": {"cell_angstrom": [10.5, 10.5, 30.0], "elements": "O O O O O O O O O O Si O O Si O Si O Si Si Si O O Si O Si Si O O O O O O O O O Si Si Si Si O O O O Si Si Si Si O O O O O O Si O Si Si Si O Si Si O O O Si O O O O O O O O O Hf O O Hf O O O O Hf Hf O Hf Hf O O O O O O O Hf Hf Hf O O O Hf O O O O Hf O O O O O Hf Hf O O O O Hf O O O Hf Hf O O Hf Hf O O O Hf O Hf O O Hf Hf O Hf O Hf O O O Li O O O O O O O Ta Ta O O O O O O Ta O O Li O Ta Ta Ta", "tags": "111111010110011001101100110001111110100000001100101011010100010101000000212212122222111121121111122112211112221212222211212122112222211111212211111111111111111111111111", "positions_angstrom": [[6.485, 3.437, 13.419], [3.174, 9.713, 13.871], [9.799, 10.047, 11.436], [1.444, 0.48, 10.279], [2.635, 8.445, 11.558], [1.475, 5.866, 18.77], [4.453, 9.65, 7.222], [9.699, 3.072, 13.495], [8.537, 1.467, 6.773], [9.752, 7.303, 11.445], [2.55, 8.357, 13.176], [7.376, 3.233, 5.46], [0.946, 4.693, 7.462], [6.939, 4.667, 12.475], [5.861, 10.365, 10.926], [6.876, 3.673, 9.383], [5.668, 2.308, 6.985], [3.11, 2.79, 12.928], [1.2, 2.052, 10.638], [7.638, 4.477, 6.501], [7.109, 4.476, 10.823], [6.986, 2.099, 9.832], [7.037, 1.801, 6.245], [3.736, 7.984, 9.28], [9.872, 4.636, 13.016], [10.475, 10.29, 9.978], [4.227, 7.091, 6.874], [0.634, 2.072, 7.053], [2.06, 8.692, 7.355], [7.722, 8.91, 12.461], [5.757, 5.824, 12.588], [1.396, 6.59, 10.014], [7.616, 1.042, 12.316], [10.404, 4.865, 11.472], [9.916, 10.353, 13.839], [10.15, 5.696, 7.485], [8.02, 5.205, 16.943], [1.544, 3.213, 7.791], [5.978, 0.838, 9.632], [6.539, 0.26, 5.868], [0.088, 8.867, 9.187], [5.784, 6.479, 8.85], [7.687, 3.846, 7.999], [4.573, 2.698, 8.111], [4.339, 0.365, 13.826], [2.818, 7.301, 10.418], [0.469, 8.68, 7.605], [9.09, 5.178, 6.36], [3.72, 6.103, 11.107], [5.279, 3.87, 9.025], [4.612, 1.29, 15.153], [10.352, 9.984, 6.83], [2.081, 2.783, 11.747], [6.731, 10.154, 12.266], [9.738, 0.863, 8.96], [4.117, 5.806, 12.659], [5.798, 6.813, 7.243], [10.354, 6.148, 10.428], [4.536, 1.378, 9.067], [9.944, 0.983, 7.359], [3.575, 8.362, 7.692], [1.62, 8.737, 18.311], [6.461, 5.6, 6.414], [8.347, 5.244, 13.03], [6.073, 9.755, 7.084], [4.8, 3.62, 16.154], [9.519, 5.755, 8.979], [6.605, 8.215, 6.932], [3.15, 3.108, 7.45], [6.627, 10.364, 8.5], [1.504, 2.949, 9.379], [10.481, 7.232, 7.088], [4.611, 1.453, 22.723], [8.127, 0.035, 18.785], [1.109, 8.174, 24.112], [1.106, 9.428, 22.529], [2.941, 0.097, 20.901], [6.358, 5.589, 23.012], [1.067, 0.598, 19.188], [1.111, 6.702, 22.725], [6.357, 4.214, 24.482], [8.105, 9.43, 22.53], [9.858, 5.591, 23.012], [4.611, 2.922, 24.114], [2.82, 8.061, 20.356], [1.11, 4.664, 20.329], [9.689, 1.455, 19.322], [9.492, 5.935, 16.726], [8.108, 6.705, 22.722], [6.757, 1.517, 17.155], [2.328, 6.925, 16.493], [1.112, 4.176, 22.532], [4.612, 7.93, 18.506], [6.381, 0.007, 20.843], [0.894, 5.648, 15.997], [1.109, 9.297, 20.342], [3.026, 1.369, 19.303], [2.86, 1.774, 24.54], [2.858, 4.215, 24.491], [4.097, 1.524, 12.682], [8.269, 4.276, 20.388], [9.854, 1.776, 24.54], [2.86, 7.026, 24.54], [6.362, 5.201, 20.71], [4.902, 2.52, 19.579], [6.222, 6.657, 18.881], [9.731, 1.503, 17.293], [6.358, 9.466, 24.488], [8.109, 1.458, 22.714], [4.609, 6.704, 22.721], [10.151, 3.349, 19.686], [9.856, 0.34, 23.013], [4.398, 4.315, 20.34], [6.357, 7.023, 24.539], [9.858, 7.026, 24.538], [4.615, 9.429, 22.527], [4.606, 4.177, 22.531], [2.858, 0.34, 23.012], [7.111, 9.383, 16.164], [9.805, 5.473, 20.93], [1.108, 1.452, 22.729], [4.601, 9.117, 20.386], [4.61, 8.174, 24.112], [7.806, 2.393, 19.933], [2.859, 9.467, 24.481], [8.109, 2.924, 24.108], [6.326, 1.172, 19.163], [6.971, 6.448, 16.666], [8.109, 4.182, 22.526], [6.363, 1.773, 24.537], [8.108, 8.174, 24.113], [9.857, 4.217, 24.484], [6.361, 0.337, 23.012], [2.879, 5.458, 20.992], [4.612, 0.041, 18.928], [6.42, 2.676, 15.27], [8.199, 9.055, 20.289], [6.346, 7.944, 20.465], [1.109, 2.925, 24.116], [4.511, 5.472, 18.76], [2.86, 5.587, 23.017], [9.854, 9.467, 24.485], [9.736, 0.167, 20.9], [9.601, 9.401, 16.752], [0.819, 10.172, 17.32], [2.35, 2.464, 14.326], [2.783, 1.48, 17.301], [8.025, 1.349, 14.913], [0.979, 8.209, 13.512], [10.198, 2.044, 11.254], [8.951, 7.783, 14.608], [3.429, 6.982, 13.557], [8.301, 8.038, 16.442], [3.177, 2.738, 16.017], [7.749, 3.935, 16.055], [3.707, 4.298, 13.095], [1.868, 4.038, 16.466], [9.975, 8.215, 20.309], [5.709, 10.095, 13.507], [0.347, 5.324, 14.127], [8.317, 0.501, 16.554], [7.742, 5.015, 18.548], [7.918, 7.902, 18.465], [5.641, 6.089, 10.458], [2.512, 3.183, 19.963], [9.597, 8.534, 12.94], [2.735, 7.25, 18.346], [9.368, 1.313, 12.807]]}, "structure_after_r2SCAN": {"cell_angstrom": [10.5, 10.5, 30.0], "elements": "O O O O O O O O O O Si O O Si O Si O Si Si Si O O Si O Si Si O O O O O O O O O Si Si Si Si O O O O Si Si Si Si O O O O O O Si O Si Si Si O Si Si O O O Si O O O O O O O O O Hf O O Hf O O O O Hf Hf O Hf Hf O O O O O O O Hf Hf Hf O O O Hf O O O O Hf O O O O O Hf Hf O O O O Hf O O O Hf Hf O O Hf Hf O O O Hf O Hf O O Hf Hf O Hf O Hf O O O Li O O O O O O O Ta Ta O O O O O O Ta O O Li O Ta Ta Ta", "tags": "111111010110011001101100110001111110100000001100101011010100010101000000212212122222111121121111122112211112221212222211212122112222211111212211111111111111111111111111", "positions_angstrom": [[6.474, 3.445, 13.308], [3.177, 9.732, 13.793], [9.834, 10.049, 11.434], [1.454, 0.478, 10.273], [2.611, 8.422, 11.521], [1.369, 5.892, 18.449], [4.453, 9.65, 7.222], [9.685, 3.103, 13.5], [8.537, 1.467, 6.773], [9.774, 7.302, 11.403], [2.553, 8.358, 13.134], [7.376, 3.233, 5.46], [0.946, 4.693, 7.462], [6.955, 4.706, 12.426], [5.843, 10.346, 10.907], [6.876, 3.673, 9.383], [5.668, 2.308, 6.985], [3.151, 2.804, 12.849], [1.208, 2.051, 10.63], [7.638, 4.477, 6.501], [7.139, 4.502, 10.796], [6.979, 2.102, 9.843], [7.037, 1.801, 6.245], [3.736, 7.984, 9.28], [9.87, 4.659, 13.027], [10.488, 10.293, 9.96], [4.227, 7.091, 6.874], [0.634, 2.072, 7.053], [2.06, 8.692, 7.355], [7.733, 8.891, 12.408], [5.769, 5.854, 12.566], [1.402, 6.561, 9.978], [7.637, 1.02, 12.235], [10.42, 4.879, 11.486], [9.894, 10.364, 13.851], [10.15, 5.696, 7.485], [7.945, 5.264, 16.777], [1.544, 3.213, 7.791], [5.978, 0.838, 9.632], [6.539, 0.26, 5.868], [0.088, 8.867, 9.187], [5.784, 6.479, 8.85], [7.687, 3.846, 7.999], [4.573, 2.698, 8.111], [4.353, 0.365, 13.744], [2.816, 7.276, 10.389], [0.469, 8.68, 7.605], [9.09, 5.178, 6.36], [3.711, 6.085, 11.096], [5.279, 3.87, 9.025], [4.596, 1.304, 15.069], [10.352, 9.984, 6.83], [2.135, 2.818, 11.671], [6.746, 10.137, 12.22], [9.738, 0.863, 8.96], [4.131, 5.82, 12.642], [5.798, 6.813, 7.243], [10.369, 6.129, 10.405], [4.536, 1.378, 9.067], [9.944, 0.983, 7.359], [3.575, 8.362, 7.692], [1.608, 8.772, 18.112], [6.461, 5.6, 6.414], [8.348, 5.28, 13.019], [6.073, 9.755, 7.084], [4.766, 3.643, 16.051], [9.519, 5.755, 8.979], [6.605, 8.215, 6.932], [3.15, 3.108, 7.45], [6.627, 10.364, 8.5], [1.504, 2.949, 9.379], [10.481, 7.232, 7.088], [4.523, 1.496, 22.493], [8.061, 0.086, 18.572], [1.021, 8.217, 23.883], [1.018, 9.471, 22.3], [2.869, 0.141, 20.682], [6.27, 5.632, 22.782], [1.002, 0.644, 18.998], [1.023, 6.745, 22.495], [6.269, 4.257, 24.253], [8.017, 9.473, 22.3], [9.77, 5.634, 22.783], [4.522, 2.965, 23.884], [2.782, 8.095, 20.155], [1.018, 4.728, 20.063], [9.628, 1.495, 19.093], [9.416, 5.996, 16.634], [8.02, 6.748, 22.492], [6.737, 1.544, 16.97], [2.38, 6.961, 16.32], [1.024, 4.219, 22.303], [4.591, 8.044, 18.278], [6.305, 0.068, 20.624], [0.888, 5.678, 16.026], [1.057, 9.334, 20.103], [2.958, 1.426, 19.101], [2.772, 1.818, 24.31], [2.77, 4.258, 24.261], [4.14, 1.538, 12.609], [8.189, 4.305, 20.172], [9.766, 1.819, 24.31], [2.772, 7.069, 24.31], [6.264, 5.252, 20.497], [4.828, 2.612, 19.313], [6.16, 6.732, 18.696], [9.707, 1.528, 17.084], [6.27, 9.509, 24.258], [8.021, 1.5, 22.484], [4.521, 6.747, 22.491], [10.064, 3.398, 19.456], [9.768, 0.383, 22.783], [4.299, 4.379, 20.122], [6.269, 7.066, 24.31], [9.77, 7.068, 24.309], [4.527, 9.472, 22.298], [4.518, 4.22, 22.302], [2.77, 0.383, 22.783], [7.117, 9.404, 15.984], [9.724, 5.515, 20.702], [1.02, 1.495, 22.5], [4.546, 9.186, 20.164], [4.522, 8.217, 23.882], [7.739, 2.427, 19.743], [2.771, 9.51, 24.252], [8.02, 2.967, 23.879], [6.259, 1.245, 18.947], [6.898, 6.508, 16.506], [8.021, 4.225, 22.297], [6.275, 1.816, 24.307], [8.02, 8.217, 23.884], [9.769, 4.26, 24.254], [6.273, 0.38, 22.782], [2.763, 5.515, 20.76], [4.549, 0.12, 18.72], [6.372, 2.712, 15.149], [8.138, 9.11, 20.081], [6.262, 7.998, 20.291], [1.02, 2.968, 23.887], [4.35, 5.621, 18.593], [2.771, 5.63, 22.787], [9.766, 9.51, 24.255], [9.65, 0.214, 20.679], [9.581, 9.41, 16.648], [0.858, 10.239, 17.07], [2.332, 2.448, 14.213], [2.687, 1.453, 17.122], [7.993, 1.401, 14.754], [0.984, 8.231, 13.492], [10.231, 2.053, 11.287], [8.959, 7.77, 14.51], [3.448, 7.004, 13.533], [8.308, 8.047, 16.287], [3.152, 2.74, 15.885], [7.7, 3.984, 15.904], [3.728, 4.309, 13.094], [1.859, 4.042, 16.364], [9.919, 8.27, 20.1], [5.733, 10.1, 13.472], [0.327, 5.348, 14.158], [8.292, 0.497, 16.368], [7.62, 5.05, 18.37], [7.849, 7.94, 18.331], [5.635, 6.102, 10.441], [2.435, 3.247, 19.748], [9.625, 8.552, 12.848], [2.754, 7.283, 18.154], [9.352, 1.334, 12.823]]}, "run_times": ["melt and quench of 2 cells with the learned potential PET-MAD, 64 runs (168 atoms): 2,199 to 11,601 s each on 4 vCPUs (AMD EPYC, Intel Xeon).", "r²SCAN relaxation, 127 runs (168 atoms): 124 to 690 s each on 16 vCPUs (AMD EPYC, Intel Xeon).", "HSE06 single point, 4 runs (168 atoms): 436 to 1,161 s each on 16 vCPUs (AMD EPYC, Intel Xeon)."]}